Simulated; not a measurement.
{"material": "amorphous Si₂Ta₂O₉ on monolayer MoS₂", "family": "amorphous insulators on monolayer channels", "design": {"channel": "MoS2", "host": "Si", "guest": "Ta", "share": 0.5, "nitrogen": 0}, "what": "one cell of amorphous Si₂Ta₂O₉", "formula": "Ta16O72Si16", "method": "Quenched from the melt with the learned potential PET-MAD, which also gave the vibrations, and relaxed with its cell in r²SCAN (our DFT code). The gap with vibrations is from one snapshot, so its difference from the gap at rest is noisy. A gap is at Γ. It passes over one filled level for every 20 anions, and up to as many empty ones that are spread over fewer than ten atoms. The optical permittivity is from r²SCAN in VASP.", "check_against_measurements": {"summary": "This method failed its check, against 20 barriers for holes by photoemission on MoS₂ and WS₂ of one or more layers. A change of insulator was 1.31 eV off (root mean square), where 0.5 was allowed and predicting no change gives 1.28. The values were 1.0 eV off, and the worst, one each of TiO₂ and ZnO, 2.5 eV. Three changes of channel on silica were 0.95 eV off, against 0.57. Six conduction edges by internal photoemission were from 0.4 eV too low to 1.4 eV too high. These figures are from before hydrogen was tethered to the anions in the melt. The channel's gap, which the barrier for electrons subtracts, is unchecked, as are the density, the permittivity and the bonds.", "properties": {}}, "caveats": ["By our own rule, a cell is partly crystallised if its cations' strongest Bragg peak is over half a perfect crystal's. Glassy ones have 0.15 to 0.4 of it, and some lie between.", "The hybrid's gaps of these glasses can miss those of real films by about 2 eV either way. Silica's is 9.9 eV against a measured 8.9 (Afanas'ev and Stesmans, 2000)."], "quench_ps": 13.8, "partly_crystallised": false, "density_g_cm3": 4.215, "optical_permittivity_zz": 2.763, "gap_ev": {"r2scan": 4.291, "hse06": 5.408, "dielectric_dependent_pbe0": 7.269, "dielectric_dependent_pbe0_with_vibrations": 7.24}, "cations": {"Si": {"anions_around": 4.0, "median_bond_angstrom": 1.622}, "Ta": {"anions_around": 5.188, "median_bond_angstrom": 1.925}}, "largest_force_left_ev_angstrom": 0.05, "structure_from_learned_potential": {"lattice_angstrom": [[12.04, 0.0, 0.0], [0.0, 12.04, 0.0], [0.0, 0.0, 12.04]], "sites_fractional": [["Si", 0.3513, 0.0779, 0.3535], ["O", 0.907, 0.1221, 0.7153], ["O", 0.8243, 0.4119, 0.6436], ["Si", 0.8048, 0.291, 0.9966], ["O", 0.4008, 0.1969, 0.3182], ["O", 0.8734, 0.3687, 0.9029], ["O", 0.4007, 0.0508, 0.0519], ["O", 0.6473, 0.2662, 0.7525], ["O", 0.4851, 0.6591, 0.421], ["O", 0.0006, 0.7577, 0.9404], ["O", 0.2958, 0.022, 0.2429], ["O", 0.9716, 0.0743, 0.9242], ["O", 0.2371, 0.8039, 0.7664], ["O", 0.6045, 0.6834, 0.793], ["Ta", 0.8309, 0.0616, 0.8422], ["Si", 0.0188, 0.8477, 0.5025], ["O", 0.09, 0.2941, 0.9029], ["O", 0.1326, 0.8046, 0.5609], ["Si", 0.2972, 0.7649, 0.8791], ["Ta", 0.6226, 0.7068, 0.3556], ["O", 0.8666, 0.1958, 0.3147], ["Si", 0.5424, 0.8011, 0.1048], ["Ta", 0.1147, 0.127, 0.9531], ["O", 0.1055, 0.4651, 0.5001], ["O", 0.3507, 0.8758, 0.9409], ["O", 0.2104, 0.7076, 0.9654], ["O", 0.6438, 0.5517, 0.332], ["Ta", 0.1192, 0.725, 0.2729], ["O", 0.5201, 0.1145, 0.9016], ["O", 0.776, 0.7185, 0.3952], ["O", 0.0611, 0.5443, 0.9498], ["O", 0.601, 0.4131, 0.504], ["Ta", 0.2895, 0.9339, 0.1172], ["Si", 0.1532, 0.1764, 0.4406], ["O", 0.1834, 0.9999, 0.0176], ["O", 0.2681, 0.1994, 0.9541], ["O", 0.3955, 0.6786, 0.8526], ["O", 0.7435, 0.2372, 0.5187], ["Ta", 0.9942, 0.2406, 0.2227], ["Si", 0.814, 0.2742, 0.4091], ["O", 0.2639, 0.6521, 0.6146], ["Si", 0.6154, 0.9504, 0.7023], ["Ta", 0.6868, 0.3506, 0.6248], ["Ta", 0.4901, 0.9684, 0.9394], ["O", 0.4399, 0.2787, 0.1213], ["O", 0.2541, 0.0859, 0.4453], ["Si", 0.8295, 0.6869, 0.5131], ["O", 0.3984, 0.8262, 0.5281], ["O", 0.5349, 0.5188, 0.9185], ["Ta", 0.0151, 0.4169, 0.8679], ["Ta", 0.9474, 0.7939, 0.8003], ["Si", 0.7052, 0.7153, 0.7132], ["Ta", 0.9681, 0.4477, 0.5621], ["O", 0.3047, 0.3893, 0.2521], ["O", 0.5196, 0.3773, 0.2997], ["O", 0.4525, 0.3178, 0.8801], ["O", 0.0791, 0.1548, 0.3308], ["O", 0.5936, 0.8451, 0.4308], ["O", 0.9097, 0.5799, 0.5057], ["O", 0.2107, 0.2963, 0.4292], ["O", 0.3054, 0.5315, 0.4275], ["O", 0.1371, 0.0975, 0.7846], ["O", 0.2539, 0.7426, 0.3601], ["O", 0.6909, 0.8434, 0.6768], ["O", 0.8424, 0.9075, 0.8614], ["O", 0.6207, 0.4659, 0.7253], ["O", 0.6838, 0.3515, 0.9827], ["Ta", 0.0427, 0.0641, 0.6657], ["O", 0.7784, 0.1664, 0.9472], ["O", 0.6142, 0.7583, 0.2085], ["O", 0.42, 0.8384, 0.145], ["O", 0.8237, 0.6986, 0.7766], ["O", 0.5947, 0.9123, 0.0405], ["O", 0.5433, 0.7112, 0.007], ["O", 0.0254, 0.804, 0.372], ["O", 0.0278, 0.4355, 0.7161], ["O", 0.0174, 0.9154, 0.7321], ["O", 0.0147, 0.9781, 0.5254], ["O", 0.0586, 0.676, 0.1297], ["O", 0.8763, 0.29, 0.1081], ["O", 0.449, 0.0008, 0.3995], ["O", 0.0725, 0.1792, 0.0993], ["Si", 0.4142, 0.3127, 0.2515], ["Ta", 0.5923, 0.3832, 0.8555], ["O", 0.5465, 0.9852, 0.5933], ["O", 0.5248, 0.913, 0.7976], ["O", 0.9243, 0.3378, 0.462], ["O", 0.7249, 0.6547, 0.5939], ["Si", 0.494, 0.9131, 0.4906], ["O", 0.1232, 0.5763, 0.308], ["Si", 0.622, 0.4253, 0.3706], ["Si", 0.172, 0.7347, 0.6689], ["Ta", 0.3388, 0.6815, 0.4741], ["Si", 0.5205, 0.647, 0.8911], ["O", 0.908, 0.7882, 0.5577], ["O", 0.0929, 0.1729, 0.5619], ["O", 0.1907, 0.8322, 0.176], ["O", 0.7359, 0.3605, 0.3415], ["Si", 0.0848, 0.6699, 0.9997], ["O", 0.0576, 0.6927, 0.7293], ["O", 0.6957, 0.0421, 0.7569], ["Ta", 0.1957, 0.4383, 0.3614], ["Ta", 0.4128, 0.2075, 0.9866], ["O", 0.0652, 0.3682, 0.2623]]}, "structure_after_r2scan": {"lattice_angstrom": [[12.239, -0.117, -0.099], [-0.117, 12.291, -0.121], [-0.099, -0.121, 11.78]], "sites_fractional": [["Si", 0.3477, 0.0821, 0.3598], ["O", 0.9055, 0.1107, 0.7095], ["O", 0.8265, 0.4183, 0.6424], ["Si", 0.8115, 0.2948, 0.99], ["O", 0.3997, 0.198, 0.3254], ["O", 0.8816, 0.3662, 0.895], ["O", 0.3983, 0.0491, 0.054], ["O", 0.6508, 0.2707, 0.754], ["O", 0.4878, 0.6553, 0.4433], ["O", 0.01, 0.7576, 0.9367], ["O", 0.2927, 0.0241, 0.2461], ["O", 0.9751, 0.0792, 0.9233], ["O", 0.2366, 0.8033, 0.7666], ["O", 0.6073, 0.6803, 0.7963], ["Ta", 0.8352, 0.0596, 0.8427], ["Si", 0.0207, 0.8428, 0.4988], ["O", 0.0965, 0.2928, 0.9019], ["O", 0.1334, 0.8036, 0.5581], ["Si", 0.3008, 0.7628, 0.8775], ["Ta", 0.6173, 0.7051, 0.3672], ["O", 0.8634, 0.2016, 0.3081], ["Si", 0.5334, 0.7996, 0.1125], ["Ta", 0.1191, 0.1294, 0.9517], ["O", 0.0989, 0.4748, 0.4929], ["O", 0.3506, 0.8735, 0.9437], ["O", 0.2163, 0.7024, 0.9624], ["O", 0.6395, 0.5522, 0.3401], ["Ta", 0.1251, 0.7203, 0.2697], ["O", 0.5257, 0.1076, 0.9109], ["O", 0.7714, 0.7248, 0.3943], ["O", 0.0652, 0.5446, 0.9398], ["O", 0.6022, 0.4102, 0.5061], ["Ta", 0.2861, 0.9348, 0.1176], ["Si", 0.1513, 0.1839, 0.4438], ["O", 0.1832, 0.0035, 0.0177], ["O", 0.2741, 0.1922, 0.9442], ["O", 0.3973, 0.6802, 0.8454], ["O", 0.7461, 0.2431, 0.5143], ["Ta", 0.9947, 0.2442, 0.2209], ["Si", 0.81, 0.2808, 0.401], ["O", 0.2588, 0.6521, 0.6148], ["Si", 0.6141, 0.9457, 0.7092], ["Ta", 0.6916, 0.352, 0.6255], ["Ta", 0.4912, 0.9652, 0.9496], ["O", 0.4371, 0.273, 0.1238], ["O", 0.2507, 0.0972, 0.4495], ["Si", 0.8281, 0.6893, 0.5115], ["O", 0.392, 0.8277, 0.5302], ["O", 0.5305, 0.5195, 0.9172], ["Ta", 0.0229, 0.4118, 0.8634], ["Ta", 0.95, 0.7962, 0.7976], ["Si", 0.7044, 0.7167, 0.7153], ["Ta", 0.9651, 0.4555, 0.5575], ["O", 0.3012, 0.3804, 0.2543], ["O", 0.5139, 0.3794, 0.3011], ["O", 0.4621, 0.3108, 0.882], ["O", 0.0761, 0.1614, 0.3316], ["O", 0.5818, 0.8462, 0.4295], ["O", 0.9035, 0.5839, 0.5028], ["O", 0.2047, 0.3042, 0.4396], ["O", 0.3057, 0.5316, 0.4281], ["O", 0.1353, 0.0949, 0.7818], ["O", 0.2609, 0.7363, 0.3565], ["O", 0.6862, 0.841, 0.6801], ["O", 0.8504, 0.9087, 0.8626], ["O", 0.6271, 0.4661, 0.7279], ["O", 0.6945, 0.3577, 0.9815], ["Ta", 0.0408, 0.0597, 0.6603], ["O", 0.7842, 0.1711, 0.9426], ["O", 0.5986, 0.7483, 0.2168], ["O", 0.4149, 0.842, 0.15], ["O", 0.8237, 0.7041, 0.776], ["O", 0.5917, 0.9086, 0.0545], ["O", 0.5346, 0.7121, 0.0096], ["O", 0.0269, 0.7931, 0.3677], ["O", 0.0313, 0.4282, 0.7088], ["O", 0.0209, 0.913, 0.7281], ["O", 0.0187, 0.9721, 0.5161], ["O", 0.0644, 0.672, 0.1239], ["O", 0.8831, 0.2963, 0.1044], ["O", 0.4399, 0.0046, 0.4092], ["O", 0.0762, 0.1835, 0.0989], ["Si", 0.4103, 0.3096, 0.2552], ["Ta", 0.5953, 0.3867, 0.8587], ["O", 0.5435, 0.9805, 0.6002], ["O", 0.5275, 0.9081, 0.8062], ["O", 0.9189, 0.3492, 0.4522], ["O", 0.7225, 0.659, 0.5906], ["Si", 0.4866, 0.9133, 0.4934], ["O", 0.1334, 0.5734, 0.2985], ["Si", 0.6192, 0.4261, 0.3707], ["Si", 0.1691, 0.7344, 0.6674], ["Ta", 0.3399, 0.6801, 0.4783], ["Si", 0.5182, 0.6459, 0.8903], ["O", 0.9103, 0.7882, 0.5574], ["O", 0.0859, 0.1722, 0.5623], ["O", 0.19, 0.8324, 0.175], ["O", 0.7282, 0.3614, 0.3343], ["Si", 0.0907, 0.6677, 0.9916], ["O", 0.0553, 0.693, 0.7237], ["O", 0.6965, 0.0373, 0.7623], ["Ta", 0.1953, 0.4395, 0.3613], ["Ta", 0.4161, 0.2017, 0.9846], ["O", 0.0662, 0.3698, 0.2618]]}, "run_times": ["r²SCAN and HSE06 on the channel in our DFT code, 2 runs (3 to 12 atoms): 8 to 30 s each on 16 vCPUs (AMD EPYC, Intel Xeon).", "melt, quench and vibrations of the glass with PET-MAD, 6 runs (104 atoms): 1,718 to 2,191 s each on 4 vCPUs (AMD EPYC).", "r²SCAN relaxation of the glass in our DFT code, 6 runs (104 atoms): 182 to 539 s each on 16 vCPUs (AMD EPYC, Intel Xeon).", "levels of the glass in our DFT code, once with HSE06 and twice with dielectric-dependent PBE0, 6 runs (104 atoms): 229 to 577 s each on 16 vCPUs (AMD EPYC, Intel Xeon).", "melt and quench of the film with PET-MAD, 16 runs (129 atoms): 818 to 2,150 s each on 4 vCPUs (AMD EPYC, Intel Xeon).", "relaxation of the sheet on the film with PET-MAD and D3, 16 runs (165 atoms): 249 to 779 s each on 4 vCPUs (AMD EPYC, Intel Xeon).", "r²SCAN+rVV10 relaxation of the stack in our DFT code, 16 runs (165 atoms): 58 to 163 s each on 16 vCPUs (AMD EPYC, Intel Xeon)."]}